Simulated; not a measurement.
{"formula": "KNaTeO3·3H2O", "space_group": "P31c", "property": "second-order optical susceptibility", "method": {"name": "r²SCAN perturbation theory to third order, for the electrons at low frequency with the ions held", "program": "The DFT code, with our own scripts for the figures over directions", "known_error": "In our tests on 17 crystals with gaps over 1.5 eV in r²SCAN, a main entry was typically 15% from the one measured with infrared light and at worst 3 times it, in NaNO₂, and small entries were far rougher."}, "notes": ["The response has local fields but no excitons, and keeps r²SCAN's own gap, which is about 4.7 eV on its k-mesh, though a mesh can miss the band edges.", "d is half of χ⁽²⁾, in Voigt's notation with x along a and z along c. Symmetry, and Kleinman's at low frequency, gives the entries that aren't listed, and all change sign in the inverted crystal.", "A powder's d is Kurtz and Perry's root mean square over orientations, which ignores phase matching. The largest d is a size, without its sign.", "Miller's ratio is the powder's d over the cube of the mean linear susceptibility.", "The groups that contain hydrogen are held in one orientation here. In a real crystal such groups often turn or are disordered, which can average their share of the effect away.", "The values leave out spin–orbit coupling.", "The remaining notes are on the crystal's structure and ground state.", "The gap in r²SCAN is typically 20 to 30% too narrow, by our tests."], "values": {"powder_d_pm_per_V": 0.39, "largest_d_with_pump_and_harmonic_polarised_alike_pm_per_V": 0.74, "light_polarised_for_that_d": "along c", "d_pm_per_V": {"d33": -0.74, "d31": -0.15, "d11": 0.05}, "refractive_indices_for_light_polarised": {"across c": 1.631, "along c": 1.59}, "miller_ratio_pm_per_V": 0.092}, "structure": {"cell": {"a": 6.518, "c": 8.863}, "sites": [["K", "2b", "1/3", "2/3", 0], ["Na", "2b", "1/3", "2/3", 0.4283], ["H", "6c", 0.0232, 0.4319, 0.707], ["H", "6c", 0.0565, 0.6829, 0.6971], ["Te", "2a", 0, 0, 0.4694], ["O", "6c", 0.0049, 0.5491, 0.2648], ["O", "6c", 0.0937, 0.2888, 0.5657]], "relaxed_in": "r²SCAN", "starting_structure": "a measured one from the Crystallography Open Database"}, "ground_state": {"method": "r²SCAN", "program": "dft", "energy_above_hull_meV_per_atom": 0, "magnetic_order": "none"}, "run_times": {"this_property": ["r²SCAN DFPT Raman tensors and χ⁽²⁾ with their ground state (30 atoms, 18 k-points, 48-point k-mesh for the density and further k-points of its own for the field's response): 57 s on 16 vCPUs (Intel Xeon)."]}}